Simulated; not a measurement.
{"formula": "La3Pa2UN6", "space_group": "C2/m", "property": "relaxed structure and formation energy", "method": {"name": "r²SCAN", "program": "dft", "known_error": "On compounds of Pa to Cm in our tests, with or without rVV10, it missed over 50 measured formation enthalpies by 0.07 to 0.08 eV per atom and 147 volumes by 2.2% on average. Its competing phases and elements may have used any of our builds. Put on one zero, their energies agreed within 0.13 meV per atom in nine of ten, but about one magnetic run in fifty ended in another state."}, "notes": ["A learned potential took the relaxation's first steps, and DFT finished it. No distortion of lower symmetry was looked for, except any that an order of spins or orbitals brings, so the crystal may be unstable against one.", "The values with spin–orbit coupling rest on a further run, with no atom moved and the spins started along c. All the others leave it out. With Pa to Cm we haven't tested the coupling's effect on the formation energy against measurement, and it can differ much between functionals and between programs.", "The hull is built from a list of measured and predicted phases of these elements, in the same method. Most of those were relaxed by a learned potential and then loosely by DFT, which in a few left the potential's cell as it was.", "In our tests the cohesive energies of Th to Cm missed by up to 1 eV per atom.", "The states at the Fermi level are averaged over about 0.1 eV.", "A label such as La1 counts that element's sites, in the structure's order.", "Our list of phases has no other structure of this formula, so none was compared.", "Few compounds of Pa have been made, so a missing competing phase is likelier than usual.", "A partly filled 5f shell has several states in r²SCAN, and a calculation can end in one that is up to 0.1 eV per atom above the lowest, with another gap and another ranking of the magnetic orders. In our tests, r²SCAN's volumes for metals with moments on uranium ran from 4% too small to 7% too large. In our tests against measurement, r²SCAN bound U₂N₃ too strongly, by 0.12 to 0.15 eV per atom, though it had UN's formation energy right.", "The moments on uranium are the spins alone, without the orbital moment, which opposes the spin and is usually as large or larger. The real moments on uranium, and their order, may be quite different, and in many such metals they vanish.", "Protactinium and uranium have no stable isotopes, so this crystal is radioactive.", "DFT can miss strong correlation in the 5f bands of protactinium and uranium, so the real states at the Fermi level may be quite different.", "r²SCAN can give a metal moments that are too large, or that the real one lacks, and can choose the wrong order."], "structure": {"cell": {"a": 6.214, "b": 10.761, "c": 6.292, "beta": 109.31}, "sites": [["La", "2a", 0, 0, 0], ["La", "4g", 0, 0.333, 0], ["Pa", "4h", 0, 0.1663, 0.5], ["U", "2d", 0, 0.5, 0.5], ["N", "4i", 0.2333, 0, 0.6988], ["N", "8j", 0.232, 0.3329, 0.6972]], "relaxed_in": "r²SCAN", "before_relaxation": {"source": "a calculated one from the Alexandria database", "space_group": "C2/m", "cell": {"a": 6.207, "b": 10.753, "c": 6.256, "beta": 109.34}, "sites": [["La", "2a", 0, 0, 0], ["La", "4g", 0, 0.3331, 0], ["Pa", "4h", 0, 0.1666, 0.5], ["U", "2d", 0, 0.5, 0.5], ["N", "4i", 0.2406, 0, 0.6985], ["N", "8j", 0.2283, 0.3372, 0.6968]]}}, "values": {"formation_energy_eV_per_atom": -1.696, "energy_above_hull_meV_per_atom": 5, "cohesive_energy_eV_per_atom": 6.59, "band_gap_eV": 0.0, "states_at_fermi_level_per_eV_per_atom": 0.47, "unenhanced_sommerfeld_coefficient_mJ_per_K2_per_mol_of_atoms": 1.12, "density_g_per_cm3": 10.04, "volume_Å3_per_atom": 16.55, "magnetic_order": "antiferromagnetic", "kind_of_order_is_decided_in_this_method": true, "net_moment_μB_per_formula_unit": 0.0, "formation_energy_with_spin_orbit_eV_per_atom": -1.72, "band_gap_with_spin_orbit_eV": 0.0, "states_at_fermi_level_with_spin_orbit_per_eV_per_atom": 0.55, "dimensions_of_bonding": 3, "is_polar": false, "nearest_neighbours_Å": {"Pa–N": 2.38, "U–N": 2.38, "La–N": 2.74}, "neighbours": {"La1": "6 N (2 at 2.74 and 4 at 2.75 Å), 6 La (2 at 3.58 and 4 at 3.59 Å), 2 U at 3.62 Å and 4 Pa at 3.62 Å [LaN₆ octahedron, angles 82 to 98°]", "La2": "6 N at 2.74 Å, 6 La (3 at 3.58 and 3 at 3.59 Å), 4 Pa at 3.62 Å and 2 U at 3.62 Å [LaN₆ octahedron, angles 82 to 99°]", "Pa": "6 N at 2.38 Å, 3 Pa (1 at 3.58 and 2 at 3.59 Å), 3 U at 3.59 Å and 6 La at 3.62 Å [PaN₆ octahedron, angles 82 to 98°]", "U": "6 N at 2.38 Å, 6 Pa at 3.59 Å and 6 La at 3.62 Å [UN₆ octahedron, angles 82 to 98°]", "N1": "2 Pa at 2.38 Å, 1 U at 2.38 Å and 3 La at 2.74 Å", "N2": "2 Pa at 2.38 Å, 1 U at 2.38 Å and 3 La (2 at 2.74 and 1 at 2.75 Å)"}, "lowest_mixture_of_other_formulas": [{"formula": "LaPaN2", "space_group": "R-3m", "share_of_atoms": 0.667, "formation_energy_eV_per_atom": -1.758, "structure_is_by_analogy": true}, {"formula": "LaUN2", "space_group": "R-3m", "share_of_atoms": 0.333, "formation_energy_eV_per_atom": -1.586, "structure_is_from": "the Materials Project"}], "energy_above_that_mixture_meV_per_atom": 5}, "notes_on_the_results": {"notes": ["Through its 6 N, each La shares edges with 6 La, 4 Pa and 2 U, and corners with 4 Pa and 2 U. Through its 6 N, Pa shares edges with 6 La, 3 Pa and 3 U, and corners with 6 La. Through its 6 N, U shares edges with 6 La and 6 Pa, and corners with 6 La.", "The formation energy is relative to double hcp La, tetragonal Pa, α-U and N₂ molecules."]}, "run_times": {"relaxation_and_ground_state": ["The learned potential PET-OMat, first guess at the structure, which DFT may not use (12 atoms): 12 s on 4 vCPUs (AMD EPYC).", "r²SCAN single point, 2 runs (12 atoms): 23 s (192 k-points, light settings) and 44 s (60 k-points, spin-polarised) on 4 vCPUs (Intel Xeon).", "r²SCAN single point, 10 runs (spin-polarised): from 19 s (12 atoms, 192 k-points, light settings) to 2.7 min (24 atoms, 256 k-points) on 16 vCPUs, summing to 8.9 min.", "r²SCAN relaxation, 3 runs: from 75 s (12 atoms, 192 k-points, 7 steps) to 13 min (24 atoms, 100 k-points, spin-polarised, 9 steps) on 16 vCPUs (Intel Xeon), summing to 24 min.", "r²SCAN single point with band energies (24 atoms, 256 k-points, bands at 292 k-points, spin-polarised): 5.7 min on 16 vCPUs (Intel Xeon).", "r²SCAN single point with density of states (24 atoms, 60 k-points, 480-point k-mesh for the density of states, spin-polarised): 2.5 min on 16 vCPUs (Intel Xeon).", "r²SCAN+SOC single point with density of states (24 atoms, 60 k-points, 480-point k-mesh for the density of states): 8.7 min on 16 vCPUs (Intel Xeon).", "Together these used 13 vCPU-hours."]}}